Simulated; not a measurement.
{"material": "amorphous Si₇₆N₂₄ at 2.488 g/cm³", "family": "covalent amorphous films", "design": {"base": "Si", "second": "N", "second_percent": 24, "third": null, "third_percent": 0, "fourth": null, "fourth_percent": 0, "packing": 98}, "nominal_atomic_percent": {"N": 24.0, "Si": 76.0}, "method": "Learned potentials (NEPs) cooled 6 melts of about 100 atoms (starting temperature 2900 to 3500 K) at 5 to 83 K/ps, at the design's density. Of several coolings of each, the amorphous one of lowest energy was annealed by the learned potential PET-MAD. The amorphous ones were 6 from NEP89. r²SCAN+rVV10 then relaxed each glass's atoms at 0 K. Springs hindered gas molecules from forming while it was hot, and where there is Si they also hinder any O from bonding to C or H. The density is an input. So fast a quench leaves far more dangling bonds than a real film has, and the composition may really crystallise or unmix. VASP then calculated the cells in r²SCAN+rVV10 at one k-point, without spin. A learned potential proposes how the ions follow a strain or a field, and directions in which it slides are pinned. That can leave one cell's modulus a fifth too high. The moduli are Voigt's averages, an upper bound. Neighbours are counted within 0.4 Å of the sum of their covalent radii but not across four-membered rings, and their means are over the atoms other than hydrogen. The mean bond length averages each kind of bond's median, and leaves out bonds to hydrogen. The formation energy is from the elements' crystals and molecules, with no correction. The electrons' responses are plain r²SCAN's. The spectrum is of independent electrons on a finer mesh, with the empty bands raised by HSE06's shift. The index is at 633 nm, from ε∞ in a finite field, with that spectrum's dispersion.", "check_against_measurements": {"summary": "Against measurements on deposited films, at their measured densities, this method's mean error, and its root-mean-square error in a change, were: Young's modulus 15% high and 31% (9 cases, and 4 with no value); index 31% high and 76% (10 cases, and 7 with no value); dielectric constant κ 4% low and 23% (13 cases, and 1 with no value). Over amorphous materials of all sorts, they were 1% high and 2% for 50 bond lengths, and 1% high and 13% for 53 coordination numbers. The index did no better than predicting no change. No formation energy or thermal conductivity was compared.", "properties": {"Young's modulus": {"bar": "missed, with an error in a change of 31%, against a bar of 22% and 143% for predicting no change", "least_change_taken_as_resolved": "37%"}, "dielectric constant κ": {"bar": "missed, with an error in a change of 23%, against a bar of 15% and 40% for predicting no change", "least_change_taken_as_resolved": "27%"}, "mean bond length": {"bar": "missed, with an error in a change of 2.7% among films, against a bar of 2% and 22% for predicting no change", "least_change_taken_as_resolved": "4%"}, "mean coordination number": {"bar": "missed, with an error in a change of 13% (15% among films), against a bar of 10% and 69% for predicting no change", "least_change_taken_as_resolved": "17%"}}, "failed": {"refractive index": "an error in a change of 76%, against a bar of 3.5% and 18% for predicting no change"}}, "density_g_per_cm3": {"mean": 2.488, "standard_error": 0.0, "cells": 6}, "youngs_modulus_gpa": {"mean": 140.767, "standard_error": 2.684, "cells": 6}, "refractive_index": {"mean": 3.476, "standard_error": 0.11, "cells": 2}, "static_dielectric_constant": {"mean": 16.066, "standard_error": 0.235, "cells": 2}, "mean_coordination": {"mean": 3.75, "standard_error": 0.01, "cells": 6}, "mean_bond_length_angstrom": {"mean": 2.136, "standard_error": 0.003, "cells": 6}, "formation_energy_ev_per_atom": {"mean": -0.217, "standard_error": 0.01, "cells": 6}, "pressure_gpa": {"mean": -1.493, "standard_error": 0.438, "cells": 6}, "neighbours": {"N": {"Si": {"number": 3.014, "median_distance_angstrom": 1.761}}, "Si": {"N": {"number": 0.952, "median_distance_angstrom": 1.761}, "Si": {"number": 3.031, "median_distance_angstrom": 2.372}}}, "notes_on_the_results": {"remarks": ["Cell 2 gave no response to a field. Its ε∞ was very uneven or far too large, as a level in the gap can make it, and is left out.", "Cell 4 gave no response to a field. Its gap in r²SCAN is under 0.25 eV, which is too narrow for a finite field.", "HSE06's highest filled and lowest empty levels at Γ, which may be a defect's, lie 0.81, 0.51, 0.65, 0.32 eV apart in the cells. It puts the six levels on each side of the gap 0.38 eV further apart, on average, than r²SCAN does.", "The cells' own indices are 3.366, 3.585.", "These cells' mean spectrum absorbs at the index's wavelength (α is about 200,000 cm⁻¹), so that figure is the real part."]}, "run_times": ["melt and quenches on learned NEPs in LAMMPS, and an anneal on PET-MAD-S 1.6, 6 runs (100 atoms): 3,319 to 3,572 s each on 4 vCPUs (AMD EPYC).", "r²SCAN+rVV10 relaxation in VASP, 6 runs (100 atoms): 336 to 783 s each on 16 vCPUs (AMD EPYC).", "r²SCAN response to a field in VASP, 3 runs (100 atoms): 1,902 to 2,656 s each on 16 vCPUs (AMD EPYC).", "r²SCAN+rVV10 force constants in VASP, 3 runs (100 atoms): 447 to 1,219 s each on 16 vCPUs (AMD EPYC, Intel Xeon).", "r²SCAN+rVV10 elastic constants in VASP, 6 runs (100 atoms): 656 to 1,565 s each on 16 vCPUs (AMD EPYC, Intel Xeon).", "HSE06 levels in VASP, 4 runs (100 atoms): 125 to 144 s each on 16 vCPUs (AMD EPYC).", "r²SCAN optical spectrum in VASP, 4 runs (100 atoms): 638 to 807 s each on 16 vCPUs (AMD EPYC, Intel Xeon).", "r²SCAN response to a field in VASP, with no result: 138 s on 16 vCPUs (AMD EPYC)."]}